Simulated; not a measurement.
{"formula": "MgO", "space_group": "R-3m", "property": "refractive index and optical absorption", "method": {"name": "r²SCAN by independent particles, moved to HSE06's gap, without excitons, local fields, phonons or spin–orbit coupling", "program": "dft", "known_error": "In our tests on 54 crystals with direct gaps over 1.2 eV, it missed the refractive index measured below the gap by 3% on average, while Abbe numbers were about a quarter too high, and absorption near the edge was often only half the measured."}, "notes": ["The onsets rest on HSE06's gap, which is too narrow in such oxides, and leave out excitons, which lower a real edge and so take back some of that error: little of it in MgO, and more than all of it in cubic Li₂O.", "The remaining notes are on the crystal's structure and ground state.", "The gap in r²SCAN is typically 20 to 30% too narrow, by our tests."], "values": {"refractive_index_at_long_wavelengths": 1.7, "electronic_permittivity": 2.89, "refractive_index_at_589_nm": 1.72, "refractive_index_at_589_nm_by_polarisation": {"across c": 1.72, "along c": 1.71}, "birefringence_at_long_wavelengths": 0.005, "birefringence_at_589_nm": 0.005, "abbe_number": 61, "onset_of_direct_absorption_at_1_per_μm_eV": 5.88, "onset_above_band_gap_eV": 0.05, "onset_of_direct_absorption_at_10_per_μm_eV": 6.71, "direct_absorption_at_589_nm_per_μm": 0, "efficiency_of_an_ideal_solar_cell_0.5_μm_thick_by_direct_absorption_percent": 0.0}, "measured": ["Measured on MgO (phase not stated): electronic permittivity 2.95 (optical frequencies).", "Measured on MgO (NaCl type, Fm-3m): electronic permittivity 3.", "Measured on MgO (Fm-3m): electronic permittivity 2.95 (square of refractive index).", "Measured on MgO (periclase, Fm-3m): refractive index 1.74 (visible light).", "Measured on MgO (Fm-3m): refractive index 1.7227 (polycrystal, at 1000 nm, 293 K).", "Measured on MgO (Fm-3m): refractive index 1.71 (infrared, 1-5 um).", "Measured on MgO (Fm-3m): refractive index 1.71 (at 2000 nm).", "Measured on MgO (Fm-3m): refractive index 1.7 (at 2200 nm, 298 K).", "Measured on MgO (Fm-3m): refractive index 1.74 (at 589 nm).", "Measured on MgO (Fm-3m): refractive index 1.74 (mean index).", "Measured on MgO (periclase, Fm-3m): refractive index 1.735 (at 589 nm)."], "structure": {"cell": {"a": 2.961, "c": 59.244}, "sites": [["Mg", "3a", 0, 0, 0], ["Mg", "3b", 0, 0, 0.5], ["Mg", "6c", 0, 0, 0.0846], ["Mg", "6c", 0, 0, 0.2077], ["Mg", "6c", 0, 0, 0.3756], ["O", "6c", 0, 0, 0.1461], ["O", "6c", 0, 0, 0.2692], ["O", "6c", 0, 0, 0.3129], ["O", "6c", 0, 0, 0.4385]], "relaxed_in": "r²SCAN", "starting_structure": "a calculated one from the Alexandria database"}, "ground_state": {"method": "r²SCAN", "program": "dft", "energy_above_hull_meV_per_atom": 66, "magnetic_order": "none"}, "notes_on_the_results": {"notes": ["Every transition is moved up by 0.85 eV, which makes the least direct gap 5.85 eV, as in HSE06. That is also its band gap, to within 0.02 eV.", "The transition across r²SCAN's least direct gap, at Γ, is allowed: its Kane energy 2|p|²/m is 3.47 eV, as a mean over polarisations (0.91 across c and 8.6 along c). That is summed over the 3 transitions within about 0.03 eV of the lowest. Another strong transition lies only 0.12 eV higher, and isn't counted.", "Some polarisation reaches 1 per μm at 5.85 eV, and at 6.00 eV all of them do, a spread of 0.15 eV. By axis, it is first reached at 6.00 eV across c and 5.85 eV along c.", "Up to 13 eV, the mean ε₂, smoothed by 0.1 eV, has a peak of 3.0 at 11.3 eV.", "The remaining notes are on the crystal's structure and ground state.", "The crystal lies 66 meV per atom above another structure of this formula, a measured one (COD 9006768) in space group Fm-3m."]}, "run_times": {"this_property": ["HSE06 single point with band energies (16 atoms, 49 k-points, bands at 4 k-points): 18 s on 16 vCPUs (AMD EPYC).", "r²SCAN single point with independent-particle optics, 2 runs (16 atoms, 121 k-points): 12 s (1 k-point for the optics, 27 empty bands) and 3.2 min (38 empty bands, k·p interpolation between the k-points) on 4 vCPUs (AMD EPYC).", "Together these used 18 vCPU-minutes."]}}